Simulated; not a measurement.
{"formula": "Nd2Cu2O5", "space_group": "Pbam", "property": "Bader charges", "method": {"name": "r²SCAN+U (U = 3 eV on Cu), with Bader's analysis of the density", "program": "our DFT code", "known_error": "In our tests on ten compounds of lanthanides with 4f in the core, our DFT code's charge on the lanthanide was 0.03 to 0.08 e higher than VASP's, and no other element's differed by more."}, "notes": ["Sites are numbered by element in the order of the structure's list, and are given only where an element's atoms differ by 0.05 e or more.", "A Bader charge is not an oxidation state: in a salt it's usually smaller, and in an alloy it also counts how the atoms share the space.", "Our own script averages the atoms' charges, and gives any maximum of the density on a bond between two like atoms of a non-metal or metalloid to those atoms.", "The remaining notes are on the crystal's structure and ground state.", "Nd is calculated as trivalent, with its 4f electrons held in the core, so their moment and levels are left out. Its PAW file is pslibrary's, regenerated with an added f projector that was set by agreement with VASP.", "In our tests on ten oxides and oxychlorides of divalent Cu, the gap in r²SCAN with a U missed measured ones by 0.4 eV on average, and was from 1.0 too narrow to 0.4 too wide.", "r²SCAN+U can choose the wrong magnetic order, or give one to a crystal that really has none."], "structure": {"cell": {"a": 5.728, "b": 10.016, "c": 3.77}, "sites": [["Nd", "4g", 0.1451, 0.1505, 0], ["Cu", "4h", 0.1894, 0.4065, 0.5], ["O", "2b", 0, 0, 0.5], ["O", "4g", 0.2249, 0.4007, 0], ["O", "4h", 0.0892, 0.7033, 0.5]], "relaxed_in": "r²SCAN+U (U = 3 eV on Cu)", "starting_structure": "a measured one from the Crystallography Open Database"}, "values": {"mean_charges_e": {"Nd": 2.18, "Cu": 1.09, "O": -1.31}, "charges_of_unlike_sites_e": {"O1": -1.31, "O2": -1.28, "O3": -1.34}, "mean_basin_volumes_Å3": {"Nd": 15.6, "Cu": 9.3, "O": 11.7}}, "ground_state": {"method": "r²SCAN+U", "program": "our DFT code", "energy_above_hull_meV_per_atom": 32, "magnetic_order_without_4f_moments": "antiferromagnetic"}, "run_times": {"this_property": ["Our DFT code, r²SCAN+U single point with Bader charges (36 atoms, 90 k-points, spin-polarised): 40 s on 16 vCPUs (AMD EPYC)."]}}